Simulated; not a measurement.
{"formula": "CoVS3", "space_group": "P2_1/m", "property": "relaxed structure and formation energy", "method": {"name": "r²SCAN+rVV10", "program": "dft", "known_error": "On layered crystals in our tests, it missed measured formation enthalpies by 0.08 eV per atom and volumes by 1.9% on average. Its competing phases and elements may have used one too. Put on one zero, their energies agreed within 0.13 meV per atom in nine of ten, but about one magnetic run in fifty ended in another state."}, "notes": ["A learned potential took the relaxation's first steps, and DFT finished it. No distortion of lower symmetry was looked for, except any that an order of spins or orbitals brings, so the crystal may be unstable against one.", "The hull is built from a list of measured and predicted phases of these elements, in the same method. Most of those were relaxed by a learned potential and then loosely by DFT, which in a few left the potential's cell as it was.", "In our tests the cohesive energies of 22 transition metals missed by 0.4 eV per atom on average, and a compound carries its elements' errors in proportion.", "A label such as S1 counts that element's sites, in the structure's order.", "Our list of phases has no other structure of this formula, so none was compared.", "Without a U, the gap in r²SCAN+rVV10 of a compound with moments on an open d shell can be several times too narrow.", "r²SCAN+rVV10 can choose the wrong magnetic order, or give one to a crystal that really has none."], "caution": "Some of these results are doubtful; see the notes after them.", "structure": {"cell": {"a": 5.928, "b": 3.308, "c": 8.792, "beta": 116.33}, "sites": [["Co", "2e", 0.2454, 0.25, 0.5101], ["V", "2e", 0.0187, 0.25, 0.156], ["S", "2e", 0.2613, 0.25, 1.0054], ["S", "2e", 0.6824, 0.25, 0.6482], ["S", "2e", 0.829, 0.25, 0.3513]], "relaxed_in": "r²SCAN+rVV10", "before_relaxation": {"source": "a calculated one from the Alexandria database", "space_group": "P2_1/m", "cell": {"a": 6.909, "b": 3.169, "c": 8.578, "beta": 108.79}, "sites": [["Co", "2e", 0.1363, 0.25, 0.4673], ["V", "2e", 0.0074, 0.25, 0.1448], ["S", "2e", 0.2302, 0.25, 0.9952], ["S", "2e", 0.7542, 0.25, 0.6732], ["S", "2e", 0.8061, 0.25, 0.3441]]}}, "values": {"formation_energy_eV_per_atom": -0.862, "energy_above_hull_meV_per_atom": 37, "cohesive_energy_eV_per_atom": 4.69, "band_gap_eV": 0.34, "gap_is_direct": false, "least_direct_gap_eV": 0.39, "density_g_per_cm3": 4.43, "volume_Å3_per_atom": 15.45, "magnetic_order": "antiferromagnetic", "kind_of_order_is_decided_in_this_method": true, "net_moment_μB_per_formula_unit": 0.0, "dimensions_of_bonding": 3, "is_polar": false, "nearest_neighbours_Å": {"Co–S": 2.21, "V–S": 2.33}, "neighbours": {"Co": "6 S (2 at 2.21, 1 at 2.23 and 3 at 2.32 Å) and 1 V at 2.79 Å [CoS₆ octahedron, angles 82 to 99°]", "V": "6 S at 2.33 to 2.48 Å, 1 Co at 2.79 Å and 2 V at 3.13 Å [VS₆ octahedron, angles 84 to 96°]", "S1": "3 V (2 at 2.33 and 1 at 2.35 Å)", "S2": "3 Co at 2.32 Å and 2 V at 2.48 Å", "S3": "3 Co (2 at 2.21 and 1 at 2.23 Å) and 1 V at 2.43 Å"}, "shortest_distances_of_other_pairs_Å": {"Co–Co": 3.28}, "lowest_mixture_of_other_formulas": [{"formula": "V3S4", "space_group": "C2/m", "share_of_atoms": 0.467, "formation_energy_eV_per_atom": -1.323, "structure_is_from": "the Materials Project"}, {"formula": "CoS2", "space_group": "Pa-3", "share_of_atoms": 0.3, "formation_energy_eV_per_atom": -0.504, "structure_is_from": "the Materials Project"}, {"formula": "Co3S4", "space_group": "Fd-3m", "share_of_atoms": 0.233, "formation_energy_eV_per_atom": -0.559, "structure_is_from": "the Materials Project"}], "energy_above_that_mixture_meV_per_atom": 37}, "notes_on_the_results": {"notes": ["The crystal's relaxation moved far from the starting structure.", "Through its 6 S, Co shares a face with 1 V, edges with 6 Co, and corners with 6 V. Through its 6 S, V shares a face with 1 Co, edges with 4 V, and corners with 6 Co.", "The crystal's strongest bonds, judged by their lengths, formed layers before its relaxation, and now form a three-dimensional network. A bond that joins them, Co–S, has shortened from 4.06 to 2.32 Å.", "The formation energy is relative to ferromagnetic fcc Co (lower in r²SCAN+rVV10 than its usual form), bcc V and orthorhombic S₈.", "The band gap is indirect, from a point near k = (0, 0.21, 0) to a point near k = (0.09, 0.27, 0.05). At their nearest, the two edges' k-points lie 0.17 Å⁻¹ apart. The least direct gap lies at a point near k = (0.07, 0.22, 0.01). Here k is in the reciprocal axes of the conventional cell."]}, "run_times": {"relaxation_and_ground_state": ["The learned potential PET-OMat, first guess at the structure, which DFT may not use (10 atoms): 9 s on 4 vCPUs (Intel Xeon).", "r²SCAN+rVV10 single point, 2 runs (10 atoms): 13 s (192 k-points, light settings) and 15 s (48 k-points, spin-polarised) on 4 vCPUs (AMD EPYC).", "r²SCAN+rVV10 single point, 56 runs (spin-polarised): from 8 s (10 atoms, 192 k-points, light settings) to 35 s (40 atoms, 48 k-points, light settings) on 16 vCPUs (AMD EPYC), summing to 12 min.", "r²SCAN+rVV10 relaxation, 17 runs (spin-polarised): from 13 s (20 atoms, 70 k-points, 2 steps) to 5.3 min (10 atoms, 240 k-points, 26 steps) on 16 vCPUs (AMD EPYC), summing to 14 min.", "r²SCAN+rVV10 single point, 4 runs (10 atoms, spin-polarised, light settings): from 13 s (210 k-points) to 60 s (168 k-points) on 16 vCPUs (AMD EPYC), summing to 2.5 min.", "r²SCAN+rVV10 relaxation, 2 runs (10 atoms, spin-polarised, 16 steps): 9.1 min (240 k-points) and 24 min (192 k-points) on 16 vCPUs (AMD EPYC).", "r²SCAN+rVV10 relaxation, with its SCF unconverged (10 atoms, 192 k-points, spin-polarised): 2.2 min on 16 vCPUs (AMD EPYC).", "r²SCAN+rVV10 single point with band energies, 3 runs (10 atoms, 270 k-points, spin-polarised): from 18 s (bands at 45 k-points) to 32 s (bands at 236 k-points) on 16 vCPUs (AMD EPYC), summing to 70 s.", "Together these used 17 vCPU-hours."]}}